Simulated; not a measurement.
{"formula": "GaCrWO6", "space_group": "P4_2nm", "property": "electric field gradients and quadrupole couplings", "method": {"name": "r²SCAN+U (U = 1 eV on Cr and 3 eV on W)", "program": "dft", "known_error": "In our tests on 74 crystals, none a known magnet or with a U, 83 quadrupole couplings lay typically 10% from the measured ones, but small ones can be far off, and in four salts with nearly degenerate d orbitals Fe's Mössbauer splittings were mostly 1.6 to 3 times too large."}, "notes": ["The gradients are for atoms at rest. Vzz is the tensor's principal value of largest size. A coupling is the size of eQVzz/h, for the isotope's tabulated quadrupole moment Q (Stone, IAEA, INDC(NDS)-0833, 2021). A site's number counts its element's sites in the structure's order.", "Spin–orbit coupling is left out, which can move the gradients at and beside W. In our tests it moved some heavy elements' by next to nothing, and Bi's in Bi₂Se₃ by over half.", "We haven't compared a gradient at W with measurement, so the known error doesn't cover it.", "The gradients are those of the magnetic state, whose order, uneven filling of the orbitals or slight distortion can give a site a gradient or an asymmetry that the structure's symmetry forbids. Where it makes a site's atoms differ, the largest is given. An NQR line leaves out the hyperfine field of that order, which would split it.", "The remaining notes are on the crystal's structure and ground state.", "In our tests on oxides, the gap in r²SCAN with a U missed measured ones by 0.5 eV on average, and was about as often too wide as too narrow.", "r²SCAN+U can choose the wrong magnetic order, or give one to a crystal that really has none."], "structure": {"cell": {"a": 4.581, "c": 8.903}, "sites": [["Ga", "2a", 0, 0, 0], ["Cr", "2a", 0, 0, 0.3296], ["W", "2a", 0, 0, 0.6637], ["O", "4c", 0.1945, 0.1945, 0.8259], ["O", "4c", 0.1959, 0.1959, 0.5044], ["O", "4c", 0.2007, 0.2007, 0.1639]], "relaxed_in": "r²SCAN+U (U = 1 eV on Cr and 3 eV on W)", "starting_structure": "a calculated one from the Alexandria database"}, "values": {"sites": {"Ga": {"Vzz_1e21_V_per_m2": -0.97, "asymmetry": 0.1, "Vzz_axis": "along c", "isotope": "69Ga", "quadrupole_coupling_size_MHz": 4.02, "highest_NQR_line_MHz": 2.02}, "Cr": {"Vzz_1e21_V_per_m2": -0.67, "asymmetry": 0.67, "isotope": "53Cr", "quadrupole_coupling_size_MHz": 2.43, "highest_NQR_line_MHz": 1.3}, "W": {"Vzz_1e21_V_per_m2": -11.2, "asymmetry": 0.7}, "O1": {"Vzz_1e21_V_per_m2": -4.64, "asymmetry": 0.59, "isotope": "17O", "quadrupole_coupling_size_MHz": 2.87, "highest_NQR_line_MHz": 0.813}, "O2": {"Vzz_1e21_V_per_m2": -5.17, "asymmetry": 0.79, "isotope": "17O", "quadrupole_coupling_size_MHz": 3.2, "highest_NQR_line_MHz": 0.877}, "O3": {"Vzz_1e21_V_per_m2": -5.99, "asymmetry": 0.33, "isotope": "17O", "quadrupole_coupling_size_MHz": 3.71, "highest_NQR_line_MHz": 1.09}}}, "ground_state": {"method": "r²SCAN+U", "program": "dft", "energy_above_hull_meV_per_atom": 17, "magnetic_order": "antiferromagnetic"}, "notes_on_the_results": {"notes": ["By Löwdin's projections, Ga's p orbital along the axis of Vzz holds 0.45 electrons, and the two across it 0.43 each on average. These counts move charge from anions to cations, so they compare only between sites with like neighbours, and to about 0.03 electron. In our tests an imbalance of under 0.2 electron followed the gradient poorly."]}, "run_times": {"this_property": ["r²SCAN+U single point with electric field gradients (36 atoms, 128 k-points, spin-polarised): 45 s on 16 vCPUs (Intel Xeon).", "r²SCAN+U single point (36 atoms, 128 k-points, spin-polarised): 47 s on 16 vCPUs (AMD EPYC).", "Together these used 25 vCPU-minutes."]}}